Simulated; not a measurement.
{"formula": "TaAl3", "space_group": "I4/mmm", "property": "relaxed structure and ground state", "method": {"name": "r²SCAN", "program": "dft", "spin_orbit_shift_from": {"band gap": "r²SCAN+SOC", "formation energy": "r²SCAN+SOC"}, "in_general": "The crystal is relaxed with density functional theory in a plane-wave PAW code, using r²SCAN, a meta-GGA functional, with spin. DFT starts from a learned potential's guess (PET-MAD or PET-OMat) where that lies near the starting structure, and from the starting structure too where the guess goes far. A few collinear magnetic orders are tried wherever a moment survives, and the relaxation keeps the starting symmetry unless such an order lowers it. All this is at 0 K, for perfectly ordered crystals, without zero-point energy, spin–orbit coupling, a Hubbard U or long-range dispersion forces."}, "values": {"volume_Å3_per_atom": 15.64, "density_g_per_cm3": 6.95, "formation_energy_eV_per_atom": -0.369, "cohesive_energy_eV_per_atom": 5.05, "band_gap_eV": 0.0, "formation_energy_with_spin_orbit_eV_per_atom": -0.365, "band_gap_with_spin_orbit_eV": 0.0, "magnetic_order": "none"}, "structure": {"cell": {"a": 3.836, "c": 8.505}, "sites": [["Ta", "2a", 0, 0, 0], ["Al", "2b", 0, 0, 0.5], ["Al", "4d", 0, 0.5, 0.25]], "relaxed_in": "r²SCAN", "starting_structure": "a measured one from the Crystallography Open Database", "before_relaxation": {"space_group": "I4/mmm", "cell": {"a": 3.841, "c": 8.54}, "sites": [["Ta", "2a", 0, 0, 0], ["Al", "2b", 0, 0, 0.5], ["Al", "4d", 0, 0.5, 0.25]]}}, "measured": ["Measured at an unlisted temperature: a = 3.841 Å and c = 8.540 Å (Condron et al., Inorganic Chemistry, 2003; COD 4312726). The relaxed volume is 0.7% smaller."], "notes_on_the_results": {"notes": ["Relaxed TaAl₃: space group I4/mmm, 4 atoms in the primitive cell, 15.64 Å³ per atom, 6.95 g/cm³", "Neighbours: Ta has 12 Al (4 at 2.71 and 8 at 2.86 Å) [cuboctahedron]. Al1 has 4 Ta at 2.71 Å and 8 Al at 2.86 Å [cuboctahedron]. Al2 has 8 Al (4 at 2.71 and 4 at 2.86 Å) and 4 Ta at 2.86 Å [cuboctahedron]. The shortest Ta–Ta distance is 3.84 Å.", "Formation energy: −0.369 eV per atom, from bcc Ta (space group Im-3m) and fcc Al (space group Fm-3m).", "Cohesive energy: 5.05 eV per atom, from free atoms. The elements' own are Ta 7.96, Al 3.59. The calculated values leave out spin–orbit coupling, which lowers the cohesive energy of this crystal by 0.11 eV per atom, to 4.94. That estimate combines the change in its formation energy with those in the elements' own cohesive energies.", "Magnetism: no moments survive from a start with parallel spins.", "Band gap (r²SCAN): none, as the valence and conduction bands overlap, by at least 0.44 eV. The density of states at the Fermi level, averaged over about 0.1 eV, is 0.16 per eV per atom.", "Band gap in r²SCAN, with spin–orbit coupling: none, as the valence and conduction bands overlap by at least 0.39 eV. Without it there is none, as they overlap by at least 0.44 eV. The two overlaps come from different k-points, so a change in them needn't all be the coupling's. The coupling lowers the density of states at the Fermi level by 0.03 per eV per atom, to 0.13.", "In r²SCAN the coupling raises the formation energy by 0.004 eV per atom, to −0.365."]}, "run_times": {"this_calculation": ["r²SCAN single point, 3 runs (4 atoms): from 3 s (512 k-points, spin-polarised, light settings) to 5 s (147 k-points, spin-polarised) on 4 vCPUs, summing to 12 s.", "r²SCAN relaxation, 2 runs (4 atoms, 5 steps): 5 s (600 k-points) and 10 s (3,456 k-points) on 4 vCPUs (AMD EPYC).", "r²SCAN single point with band energies, 4 runs (4 atoms, 800 k-points): from 3 s (bands at 32 k-points) to 12 s (bands at 969 k-points) on 4 vCPUs, summing to 29 s.", "r²SCAN single point with density of states (4 atoms, 3,087 k-points): 3 s on 16 vCPUs (AMD EPYC).", "r²SCAN+SOC single point with density of states (4 atoms, 3,087 k-points): 8 s on 16 vCPUs (AMD EPYC).", "r²SCAN+SOC single point with band energies (4 atoms, 3,087 k-points, bands at 11 k-points): 15 s on 4 vCPUs (Intel Xeon 6975P-C).", "Together these used 7.7 vCPU-minutes."]}}